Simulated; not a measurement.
{"formula": "BaTbMn2O6", "space_group": "Cmmm", "property": "plasma frequency and Fermi velocity", "method": {"name": "r²SCAN+U (U = 1.7 eV on Mn)", "program": "Our DFT code and BoltzTraP2 26.3.1", "known_error": "In our tests on 28 metals, its plasma frequencies missed the measured ones by 13% in the median and were mostly too high, most of all in the magnets Fe and FeSn, at 1.7 and 2.6 times the measured."}, "notes": ["BoltzTraP2 interpolated the bands from 7212 irreducible k-points. The sums over the Fermi surface are at 300 K, without spin–orbit coupling. The plasma frequency is Drude's, unscreened. All electrons are taken to have one mean free path λ, which isn't calculated. Correlations that make electrons heavier are left out.", "These figures depend on the U, and this method can leave a real Mott insulator metallic.", "These are the figures of the magnetic order that is given, and can change much with that order.", "The remaining notes are on the crystal's structure and ground state.", "Tb is calculated as trivalent, with its 4f electrons held in the core, so their moment and levels are left out. Its PAW file is pslibrary's, regenerated with an added f projector that was set by agreement with VASP.", "r²SCAN+U can choose the wrong magnetic order, or give one to a crystal that really has none."], "caution": "The crystal's structure or ground state is in some doubt; see the notes after the results.", "values": {"plasma_frequency_eV": 3.16, "rms_fermi_velocity_1e5_m_per_s": 6.03, "resistivity_times_mean_free_path_1e-16_ohm_m2": 31.4, "lowest_plasma_frequency_eV": 2.77, "highest_plasma_frequency_eV": 3.53, "resistivity_times_mean_free_path_along_best_axis_1e-16_ohm_m2": 28.8, "resistivity_times_mean_free_path_along_worst_axis_1e-16_ohm_m2": 35.0, "spin_polarisation_of_current_percent": 100}, "structure": {"cell": {"a": 7.707, "b": 7.829, "c": 7.676}, "sites": [["Ba", "4i", 0, 0.2467, 0], ["Tb", "4j", 0, 0.2368, 0.5], ["Mn", "8o", 0.2507, 0, 0.2581], ["O", "4g", 0.2703, 0, 0], ["O", "4h", 0.1947, 0, 0.5], ["O", "4k", 0, 0, 0.2402], ["O", "4l", 0, 0.5, 0.3099], ["O", "8m", 0.25, 0.25, 0.2843]], "relaxed_in": "r²SCAN+U (U = 1.7 eV on Mn)", "starting_structure": "a calculated one from the Materials Project"}, "ground_state": {"method": "r²SCAN+U", "program": "our DFT code", "energy_above_hull_meV_per_atom": 50, "magnetic_order_without_4f_moments": "ferromagnetic"}, "notes_on_the_results": {"notes": ["The plasma frequency is 3.53 eV along b, 3.13 along a and 2.77 along c, with a root mean square of 3.16.", "The resistivity times λ is 28.8 × 10⁻¹⁶ Ω m² along b, 31.1 along a and 35.0 along c, with a harmonic mean of 31.4.", "The mean plasma frequency is 3.16 eV for the majority spin and 0.00 eV for the minority spin, which add in squares. In these sums the two spins have 0.12 and 0.00 states per eV and atom. With one relaxation time, the current's spin polarisation is 100%, in favour of the majority spin.", "The remaining notes are on the crystal's structure and ground state.", "The crystal comes out as a metal with its U, which suits insulators: a U favours moments, and an order of charges or orbitals that would open a gap can be missed."]}, "run_times": {"this_property": ["Our DFT code, r²SCAN+U single point with band energies, 32 runs (20 atoms, 400 k-points, spin-polarised): from 45 s (bands at 63 k-points) to 95 s (bands at 320 k-points) on 16 vCPUs (AMD EPYC), summing to 40 min.", "BoltzTraP2, band interpolation and Boltzmann transport, 5 runs (20 atoms, 4 bands): from 4 s (154 irreducible k-points) to 37 s (2,661 irreducible k-points) on 4 vCPUs (Intel Xeon), summing to 58 s.", "BoltzTraP2, band interpolation and Boltzmann transport (20 atoms, 4 bands, 7,212 irreducible k-points): 3.2 min on 32 vCPUs (AMD EPYC).", "Together these used 12 vCPU-hours."]}}